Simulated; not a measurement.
{"formula": "AlPSe2S2", "space_group": "P1", "property": "Bader charges", "method": {"name": "r²SCAN+rVV10, with Bader's analysis of the density", "program": "our DFT code", "known_error": "In our tests on over 100 crystals, our DFT code's and VASP's mean charges of an element differed by 0.01 e in the median, and by about 0.3 e at most, in perchlorates, where our DFT code's match a calculation with all the electrons."}, "notes": ["A Bader charge is not an oxidation state: in a salt it's usually smaller, and in an alloy it also counts how the atoms share the space.", "Our own script averages the atoms' charges, and gives any maximum of the density on a bond between two like atoms of a non-metal or metalloid to those atoms.", "The remaining notes are on the crystal's structure and ground state.", "The gap in r²SCAN+rVV10 is typically 20 to 30% too narrow, by our tests."], "values": {"mean_charges_e": {"Al": 2.26, "P": 1.01, "Se": -0.67, "S": -0.96}, "mean_basin_volumes_Å3": {"Al": 5.9, "P": 12.6, "Se": 32.7, "S": 30.1}}, "structure": {"cell": {"a": 5.668, "b": 5.675, "c": 5.921, "alpha": 117.32, "beta": 117.57, "gamma": 90.34}, "sites": [["Al", "1a", 0, 0, 0], ["P", "1a", 0.2356, 0.759, 0.4996], ["Se", "1a", 0.3574, 0.4114, 0.2444], ["Se", "1a", 0.5937, 0.1232, 0.7558], ["S", "1a", 0.1418, 0.6549, 0.7442], ["S", "1a", 0.8985, 0.8562, 0.2539]], "relaxed_in": "r²SCAN+rVV10", "starting_structure": "a calculated one from the Open Quantum Materials Database"}, "ground_state": {"method": "r²SCAN+rVV10", "program": "our DFT code", "energy_above_hull_meV_per_atom": 13, "magnetic_order": "none"}, "run_times": {"this_property": ["Our DFT code, r²SCAN+rVV10 single point with Bader charges (6 atoms, 294 k-points): 12 s on 16 vCPUs (AMD EPYC)."]}}